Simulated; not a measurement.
{"what": "Decomposition of SiH3Cl in the gas", "formula": "SiH3Cl", "about": "The first step by which one uncharged molecule falls into two, in the gas, which competes with atomic layer deposition. Routes of several steps, chains of radicals, reactions between molecules and those on surfaces weren't searched, and any of them can be far faster. The molecule is a precursor, a co-reactant or a possible by-product of a cycle that deposits a conductor, and may never have been made. Formulas show which atoms are joined, and no multiple bonds.", "method": {"program": "The DFT code, in Gaussian basis sets, with all electrons and scalar relativity (X2C), but for the values that are marked as in plane waves.", "search": "The learned potential OrbMol-v2 searched each species' shapes, conformers and spins. It also ranked the breaking of every bond outside a ring, and the usual eliminations, in which an atom or group moves through a ring of up to six to another that then leaves. It sought the saddles of up to six with low products. DFT followed the loss of each ligand from a metal, and what the potential found likeliest of the rest. Retro-ene steps, those that break two bonds of a ring, and most within one alkyl group weren't searched.", "structures": "The lowest few forms of each low spin, and the saddles, were relaxed in PBE0-D3(BJ), which also gave the harmonic vibrations. That used x2c-TZVPPall on C and H, and the energies' basis on other atoms.", "energies": "Single points on those structures, each with a search for lower electronic states, in x2c-TZVPPall (quadruple zeta from K on) with added diffuse functions, and with no counterpoise correction. Open shells are unrestricted, and so is a singlet where that lowers it. Each species has the spin that is lowest in ωB97M-V, which is the main method, and a saddle has the molecule's. ωB97M(2) is a double hybrid, which can fail badly for a partly filled d shell.", "CCSD(T)": "On restricted Hartree–Fock orbitals, in x2c-TZVPPall, plus MP2's change on going to x2c-QZVPPall with added diffuse functions. Hf to Hg instead have cc-pwCVTZ-PP and cc-pwCVQZ-PP, with core potentials. The valence is correlated, with any shells just under it. It isn't extrapolated to a complete basis.", "plane_waves": "Four functionals that are used on metals' surfaces are shown for comparison, and enter no rate. They are PAW single points on the same structures and spins, with 10 Å or more between periodic images, and cutoffs centred on 510 or 570 eV. RPBE has no dispersion, and optB88-vdW is close kin to rev-vdW-DF2, so their agreement shows little.", "thermal_terms": "An ideal gas of rigid rotors with unscaled harmonic vibrations, in one conformer. The entropy of modes under about 100 cm⁻¹ is damped by Grimme's formula. All the methods share these terms, and the spin–orbit shift.", "charges_and_bond_orders": "Intrinsic charges come from the DFT code's own form of intrinsic atomic orbitals, and bond orders are Wiberg–Mayer indices in similar orbitals.", "rates": "A channel with a saddle has transition-state theory's rate, with no tunnelling. One without is a rough ceiling, as no path was calculated: the equilibrium constant, times the rate at which its products would rejoin at every collision of hard spheres 5 Å across. That ceiling and kT/h cap every channel. A barrier to rejoining, a change of spin or the need to line up can make the real rate lower by powers of ten. Each is then slowed to 100 Pa of N2 by Lindemann and Hinshelwood's formula, with strong collisions and harmonic states. They're forward rates alone, and an error of 10 kJ/mol changes one 8-fold at 300 °C. The shared entropies' error can be tenfold too, and isn't in the spread."}, "check_against_measurements": "A check on 9 measured activation energies (of β-hydride elimination from alkyls of B, Al and Ga, and of the decay of SiH4, Si2H6 and GeH4) missed its marks, as only 5 gave a saddle in PBE0. With ωB97M-V added for such saddles, 9 of the same cases give one, and ωB97M-V is off by a mean of 10 kJ/mol (6.3%), and most on Si2H6, whose saddle lies under its products. Its changes between like molecules are 83% off, and too few are clear for a verdict. On 36 measured main-group bond enthalpies (nearly all to H, halogens or alkyls, and none of them to Ga or In), ωB97M-V is off by a mean of 10 kJ/mol (3.1%), and passes the marks that were set beforehand. Those had too few cases like this molecule's fastest channel to check it. Against 5 measured rates of silanes' and aluminium alkyls' eliminations at high pressure, the rates were off by a mean factor of 18.1 in ωB97M-V, 19.8 in PBE0-D3(BJ) and 86.0 in r²SCAN-D4. As free-energy barriers, in ωB97M-V, 8 differences between them of over 0.2 eV (0.68 on average) were 29% off, and 100% had the right sign. So ωB97M-V missed our pass mark (tenfold, with differences under 50% off and 85% right in sign). No transition metal's rate was checked, nor the slowing at low pressure.", "searched": {"starts_of_the_molecule": 16, "channels_ranked_by_the_learned_potential": 4, "saddles_sought": 2, "saddles_that_it_found": 2}, "channels": [{"reaction": "SiH3Cl → SiHCl + H2", "how": "H and H join and leave the same Si", "products_less_the_molecule": {"enthalpy_at_298_K_kJ_per_mol": {"ωB97M-V": 191.5, "PBE0-D3(BJ)": 206.2, "r²SCAN-D4": 210.2, "ωB97M(2)": 197.9, "CCSD(T)": 196.2}, "agreement": "They agree on its sign, and span 19 kJ/mol, or 10% of ωB97M-V's.", "the_same_in_plane_waves": {"rev-vdW-DF2": 178.7, "r²SCAN+rVV10": 210.4, "optB88-vdW": 178.8, "RPBE": 173.8}, "PBE0-D3(BJ)_entropy_at_298_K_and_1_bar_J_per_mol_K": 131}, "saddle": {"notes": "It's the lowest of 16 tries with the learned potential, refined in PBE0-D3(BJ). It was followed downhill to both sides in PBE0-D3(BJ).", "over_the_molecule": {"enthalpy_at_298_K_kJ_per_mol": {"ωB97M-V": 261.2, "PBE0-D3(BJ)": 249.0, "r²SCAN-D4": 244.5, "ωB97M(2)": 272.2, "CCSD(T)": 265.0}, "agreement": "They agree on its sign, and span 28 kJ/mol, or 11% of ωB97M-V's.", "the_same_in_plane_waves": {"rev-vdW-DF2": 229.9, "r²SCAN+rVV10": 244.2, "optB88-vdW": 236.9, "RPBE": 230.0}, "PBE0-D3(BJ)_entropy_at_298_K_and_1_bar_J_per_mol_K": 16}, "in_PBE0-D3(BJ)": {"imaginary_wavenumber_cm⁻¹": 1207, "breaking": [{"bond": "Si–H", "length_Å": 1.658, "PBE0_order": 0.78}, {"bond": "Si–H", "length_Å": 1.511, "PBE0_order": 0.73}], "forming": [{"bond": "H–H", "length_Å": 1.214, "PBE0_order": 0.18}], "atoms_Å": "Si 0.000 0.000 0.000; H 0.414 1.602 0.099; H -0.727 1.311 -0.193; H 1.311 0.062 -0.689; Cl 0.264 -0.436 2.004"}}, "forward_rate_at_300_°C": {"log10_per_s_in_100_Pa_of_N2": {"ωB97M-V": -11.2, "PBE0-D3(BJ)": -10.2, "r²SCAN-D4": -9.8, "ωB97M(2)": -12.1, "CCSD(T)": -11.5}, "in_ωB97M-V": {"at_high_pressure": {"log10_per_s": -9.9, "Arrhenius_energy_kJ_per_mol": 266, "log10_of_the_prefactor_per_s": 14.3}, "log10_of_the_share_of_10_Pa_of_this_reactant_that_this_step_alone_would_split_at_equilibrium": -3.2}}}, {"reaction": "SiH3Cl → SiH2 + HCl", "how": "Cl and H join and leave the same Si", "products_less_the_molecule": {"enthalpy_at_298_K_kJ_per_mol": {"ωB97M-V": 309.1, "PBE0-D3(BJ)": 322.8, "r²SCAN-D4": 332.5, "ωB97M(2)": 312.9, "CCSD(T)": 309.2}, "agreement": "They agree on its sign, and span 23 kJ/mol, or 8% of ωB97M-V's.", "the_same_in_plane_waves": {"rev-vdW-DF2": 305.5, "r²SCAN+rVV10": 334.9, "optB88-vdW": 308.1, "RPBE": 292.8}, "PBE0-D3(BJ)_entropy_at_298_K_and_1_bar_J_per_mol_K": 143}, "saddle": {"notes": "It's the lowest of 16 tries with the learned potential, refined in ωB97M-V. It was followed downhill to both sides in ωB97M-V. PBE0-D3(BJ) gave no saddle, so for this barrier the molecule's structure and vibrations are ωB97M-V's too. In ωB97M-V's enthalpy it lies below the separate products.", "over_the_molecule": {"enthalpy_at_298_K_kJ_per_mol": {"ωB97M-V": 302.8, "PBE0-D3(BJ)": 290.1, "r²SCAN-D4": 289.6, "ωB97M(2)": 310.4, "CCSD(T)": 306.3}, "agreement": "They agree on its sign, and span 21 kJ/mol, or 7% of ωB97M-V's.", "the_same_in_plane_waves": {"rev-vdW-DF2": 266.8, "r²SCAN+rVV10": 290.3, "optB88-vdW": 272.6, "RPBE": 264.9}, "ωB97M-V_entropy_at_298_K_and_1_bar_J_per_mol_K": 17}, "in_ωB97M-V": {"imaginary_wavenumber_cm⁻¹": 753, "breaking": [{"bond": "Si–Cl", "length_Å": 2.524, "PBE0_order": 0.6}, {"bond": "Si–H", "length_Å": 1.761, "PBE0_order": 0.45}], "forming": [{"bond": "Cl–H", "length_Å": 1.448, "PBE0_order": 0.52}], "atoms_Å": "Si 0.000 0.000 0.000; H 0.331 1.209 0.808; H -1.489 -0.006 0.092; H 0.760 -1.480 0.578; Cl 0.291 -1.583 1.945"}}, "forward_rate_at_300_°C": {"log10_per_s_in_100_Pa_of_N2": {"ωB97M-V": -14.5, "PBE0-D3(BJ)": -15.6, "r²SCAN-D4": -16.4, "ωB97M(2)": -15.2, "CCSD(T)": -14.8}, "in_ωB97M-V": {"at_high_pressure": {"log10_per_s": -13.6, "Arrhenius_energy_kJ_per_mol": 308, "log10_of_the_prefactor_per_s": 14.4}, "log10_of_the_share_of_10_Pa_of_this_reactant_that_this_step_alone_would_split_at_equilibrium": -8.3}}}, {"reaction": "SiH3Cl → SiH2Cl + H", "how": "a covalent bond breaks", "products_less_the_molecule": {"enthalpy_at_298_K_kJ_per_mol": {"ωB97M-V": 386.1, "PBE0-D3(BJ)": 363.7, "r²SCAN-D4": 364.6, "ωB97M(2)": 386.3, "CCSD(T)": 384.9}, "agreement": "They agree on its sign, and span 23 kJ/mol, or 6% of ωB97M-V's.", "the_same_in_plane_waves": {"rev-vdW-DF2": 371.9, "r²SCAN+rVV10": 364.2, "optB88-vdW": 371.8, "RPBE": 350.6}, "PBE0-D3(BJ)_entropy_at_298_K_and_1_bar_J_per_mol_K": 126}, "ceiling_on_the_forward_rate_at_300_°C": {"log10_per_s_in_100_Pa_of_N2": {"ωB97M-V": -20.9, "PBE0-D3(BJ)": -19.1, "r²SCAN-D4": -19.2, "ωB97M(2)": -21.0, "CCSD(T)": -20.9}, "in_ωB97M-V": {"at_high_pressure": {"log10_per_s": -17.9, "Arrhenius_energy_kJ_per_mol": 387, "log10_of_the_prefactor_per_s": 17.4}, "log10_of_the_share_of_10_Pa_of_this_reactant_that_this_step_alone_would_split_at_equilibrium": -12.2}}}, {"reaction": "SiH3Cl → SiH3 + Cl", "how": "a covalent bond breaks", "products_less_the_molecule": {"enthalpy_at_298_K_kJ_per_mol": {"ωB97M-V": 460.5, "PBE0-D3(BJ)": 444.8, "r²SCAN-D4": 442.6, "ωB97M(2)": 455.4, "CCSD(T)": 447.8}, "agreement": "They agree on its sign, and span 18 kJ/mol, or 4% of ωB97M-V's.", "the_same_in_plane_waves": {"rev-vdW-DF2": 442.8, "r²SCAN+rVV10": 444.1, "optB88-vdW": 439.1, "RPBE": 420.2}, "spin–orbit_shift_within_those_kJ_per_mol (only degenerate radicals' and atoms' first-order lowering)": -3.7, "PBE0-D3(BJ)_entropy_at_298_K_and_1_bar_J_per_mol_K": 131}, "ceiling_on_the_forward_rate_at_300_°C": {"log10_per_s_in_100_Pa_of_N2": {"ωB97M-V": -27.2, "PBE0-D3(BJ)": -25.9, "r²SCAN-D4": -25.7, "ωB97M(2)": -26.8, "CCSD(T)": -26.2}, "in_ωB97M-V": {"at_high_pressure": {"log10_per_s": -25.1, "Arrhenius_energy_kJ_per_mol": 460, "log10_of_the_prefactor_per_s": 16.8}, "log10_of_the_share_of_10_Pa_of_this_reactant_that_this_step_alone_would_split_at_equilibrium": -15.5}}}], "these_channels_together": {"conditions": "10 Pa of the vapour in 100 Pa of N2. In ωB97M-V at 300 °C the fastest is SiH3Cl → SiHCl + H2, which has the rate of its saddle. It's for single molecules, with no oligomer counted.", "fastest_of_them_at_300_°C": "the same in every method", "log10_of_the_forward_rate_per_s": {"100 °C": {"ωB97M-V": -23.8, "PBE0-D3(BJ)": -22.2, "r²SCAN-D4": -21.6, "ωB97M(2)": -25.2, "CCSD(T)": -24.3}, "200 °C": {"ωB97M-V": -16.1, "PBE0-D3(BJ)": -14.9, "r²SCAN-D4": -14.4, "ωB97M(2)": -17.2, "CCSD(T)": -16.5}, "300 °C": {"ωB97M-V": -11.2, "PBE0-D3(BJ)": -10.2, "r²SCAN-D4": -9.8, "ωB97M(2)": -12.1, "CCSD(T)": -11.5}, "400 °C": {"ωB97M-V": -7.7, "PBE0-D3(BJ)": -6.9, "r²SCAN-D4": -6.6, "ωB97M(2)": -8.5, "CCSD(T)": -8.0}}, "spread_across_methods_in_powers_of_ten": {"100 °C": 3.6, "200 °C": 2.8, "300 °C": 2.2, "400 °C": 1.9}, "°C_at_which_the_forward_rate_reaches_0.01_per_s": {"ωB97M-V": 690, "PBE0-D3(BJ)": 650, "r²SCAN-D4": 635, "ωB97M(2)": 725, "CCSD(T)": 700}, "°C_at_which_SiH3Cl → SiHCl + H2_alone_would_split_1%_of_10_Pa_of_its_reactant_at_equilibrium": {"ωB97M-V": 395, "PBE0-D3(BJ)": 445, "r²SCAN-D4": 460, "ωB97M(2)": 415, "CCSD(T)": 410}}, "species": [{"species": "SiH3Cl", "spin_in_ωB97M-V": "singlet", "in_PBE0-D3(BJ)": {"bond_lengths_Å": {"Si–H": [1.48], "Si–Cl": [2.06]}, "dipole_moment_D": 1.29, "highest_filled_level_eV": -9.04, "orbital_gap_eV": 8.58, "zero_point_energy_kJ_per_mol": 68.4, "entropy_at_298_K_J_per_mol_K": 251, "atoms_Å": "Si 0.000 0.000 0.000; H 0.519 1.361 0.261; H -1.363 0.067 -0.571; H 0.907 -0.734 -0.910; Cl -0.092 -1.015 1.785"}}, {"species": "H", "spin_in_ωB97M-V": "doublet"}, {"species": "SiH2Cl", "spin_in_ωB97M-V": "doublet", "in_PBE0-D3(BJ)": {"bond_lengths_Å": {"Si–H": [1.49], "Si–Cl": [2.05]}, "atoms_Å": "Si 0.000 0.000 0.000; H 1.045 -0.778 -0.716; H -1.134 -0.870 0.409; Cl 0.838 0.813 1.690"}}, {"species": "Cl", "spin_in_ωB97M-V": "doublet"}, {"species": "SiH3", "spin_in_ωB97M-V": "doublet", "in_PBE0-D3(BJ)": {"bond_lengths_Å": {"Si–H": [1.49]}, "atoms_Å": "Si 0.000 0.000 0.000; H 0.449 -0.590 1.287; H 0.640 -0.681 -1.155; H 0.249 1.464 -0.035"}}, {"species": "H2", "spin_in_ωB97M-V": "singlet", "in_PBE0-D3(BJ)": {"bond_lengths_Å": {"H–H": [0.74]}, "atoms_Å": "H 0.000 0.000 0.000; H -0.017 0.678 -0.309"}}, {"species": "SiHCl", "spin_in_ωB97M-V": "singlet", "in_PBE0-D3(BJ)": {"bond_lengths_Å": {"Si–H": [1.53], "Si–Cl": [2.08]}, "atoms_Å": "Si 0.000 0.000 0.000; H 1.231 0.816 0.396; Cl 1.089 -1.656 -0.627"}}, {"species": "HCl", "spin_in_ωB97M-V": "singlet", "in_PBE0-D3(BJ)": {"bond_lengths_Å": {"Cl–H": [1.28]}, "atoms_Å": "Cl 0.000 0.000 0.000; H -1.251 0.157 -0.211"}}, {"species": "SiH2", "spin_in_ωB97M-V": "singlet", "in_PBE0-D3(BJ)": {"bond_lengths_Å": {"Si–H": [1.52]}, "atoms_Å": "Si 0.000 0.000 0.000; H 1.512 0.040 -0.197; H -0.111 -1.256 -0.858"}}], "relaxed_again_in_plane_waves": {"method": "From the same search, relaxed in rev-vdW-DF2 with the spin held, and with vibrations by finite differences. Its entropy is harmonic, at 1 bar, with softer modes raised to 50 cm⁻¹.", "species": [{"species": "SiH3Cl", "in_rev-vdW-DF2": {"spin": "singlet", "entropy_at_298_K_J_per_mol_K": 252, "wavenumbers_cm⁻¹_(imaginary_as_negative)": "523 637 638 916 923 924 2179 2195 2196"}}]}, "run_times": ["search over shapes, conformers and spins, with the learned potential OrbMol-v2, 7 runs (2 to 5 atoms): 6 to 19 s each on 4 vCPUs (AMD EPYC, Intel Xeon).", "rev-vdW-DF2 relaxations and vibrations in plane waves, in the DFT code (5 atoms): 225 s on 8 vCPUs (AMD EPYC).", "single points in four functionals in plane waves, in the DFT code, 14 runs (1 to 5 atoms): 42 to 276 s each on 8 vCPUs (AMD EPYC).", "PBE0-D3(BJ) relaxations and vibrations, in the DFT code, 9 runs (1 to 5 atoms): 3 to 23 s each on 4 vCPUs (AMD EPYC).", "single points in four functionals, with PBE0's charges and bond orders, in the DFT code, 12 runs (1 to 5 atoms): 4 to 15 s each on 4 vCPUs (AMD EPYC).", "survey of the ways to fall apart, with the learned potential OrbMol-v2 (5 atoms): 16 s on 4 vCPUs (AMD EPYC).", "CCSD(T) in a triple-zeta basis, and MP2 in a quadruple-zeta one, in the DFT code, 12 runs (1 to 5 atoms): 2 to 8 s each on 4 vCPUs (AMD EPYC).", "search for a saddle point, with the learned potential OrbMol-v2, 2 runs (5 atoms): 28 to 67 s each on 4 vCPUs (AMD EPYC).", "PBE0-D3(BJ) saddle search and vibrations, in the DFT code, 2 runs (5 atoms): 33 to 58 s each on 4 vCPUs (AMD EPYC).", "ωB97M-V saddle search, relaxations and vibrations, in the DFT code (5 atoms): 105 s on 4 vCPUs (AMD EPYC)."]}